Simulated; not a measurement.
{"formula": "AcP5", "space_group": "P2_1/m", "property": "spin–orbit splittings at the band edges", "method": {"name": "r²SCAN with spin–orbit coupling", "program": "dft", "known_error": "In our tests on 11 semiconductors with no atom heavier than tellurium, r²SCAN's split-off energies were typically 5% under the measured ones (in Carrier and Wei, arXiv:cond-mat/0403409), while its gaps are usually too narrow, and its spin splittings have had only one test against measurement (Sakano et al., arXiv:1205.3005)."}, "notes": ["The bands, and so the gap, were made self-consistent with spin–orbit coupling, with no atom moved.", "The crystal has an inversion, which with time reversal keeps every level twofold, so no band's spins are split.", "Coordinates of k are in the reciprocal axes of the conventional cell."], "caution": "The crystal's structure or ground state is in some doubt; see the notes after the results.", "values": {"r²SCAN_gap_without_the_coupling_eV": 0.13, "r²SCAN_gap_with_the_coupling_eV": 0.12, "valence_top_at": "zone-boundary point k = (0.5, 0, 0)", "conduction_bottom_at": "zone-boundary point k = (0, 0, 0.5)", "valence_spin_splitting_meV": 0, "valence_spin_splitting_coefficient_α_eV_Å": 0, "conduction_spin_splitting_meV": 0, "conduction_spin_splitting_coefficient_α_eV_Å": 0}, "structure": {"cell": {"a": 5.226, "b": 9.822, "c": 5.657, "beta": 103.29}, "sites": [["Ac", "2e", 0.0259, 0.25, 0.3645], ["P", "2e", 0.3129, 0.25, 0.9253], ["P", "4f", 0.3074, 0.5367, 0.3942], ["P", "4f", 0.3868, 0.5878, 0.0475]], "relaxed_in": "r²SCAN", "starting_structure": "a calculated one from the Alexandria database"}, "ground_state": {"method": "r²SCAN", "program": "dft", "energy_above_hull_meV_per_atom": 0, "magnetic_order": "none"}, "notes_on_the_results": {"notes": ["Without the coupling, neither edge is a threefold level that lies clear of the other bands, so no split-off energy is given.", "The remaining notes are on the crystal's structure and ground state.", "In r²SCAN, a gap as narrow as this crystal's is often half the real one, or less."]}, "run_times": {"this_property": ["r²SCAN+SOC single point with band energies (12 atoms, 60 k-points, with a search for the band edges over many further k-points): 2.7 min on 16 vCPUs (AMD EPYC)."]}}